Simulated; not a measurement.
{"material": "amorphous Ge₂₇Sb₂₂Te₅₁", "family": "selector and phase-change alloys", "design": {"base": "Te", "second": "Sb", "second_percent": 22, "third": "Ge", "third_percent": 27, "fourth": null, "fourth_percent": 0}, "nominal_atomic_percent": {"Ge": 27.0, "Sb": 22.0, "Te": 51.0}, "method": "One cell of this glass, which learned potentials quenched from the melt and DFT then relaxed. One cell's values scatter about the glass's. The melts were cooled under a load, which was chosen to bring six trial glasses near their measured densities. So fast a quench leaves more disorder than a real glass has, and the composition may really crystallise or unmix. VASP then calculated the cells in r²SCAN+rVV10 at one k-point, without spin. A cell counts as relaxed if no force is over 0.15 eV/Å. A learned potential proposes how the ions follow a strain or a field, and directions in which it slides are pinned. That can leave one cell's modulus a fifth too high. The moduli are Voigt's averages, an upper bound. Neighbours are counted within 0.4 Å of the sum of their covalent radii but not across four-membered rings, and their means are over the atoms. The mean bond length averages each kind of bond's median. The formation energy is from the elements' crystals and molecules, whose runs had their own cutoff and k-meshes, with no correction. The electrons' responses are plain r²SCAN's. The spectrum is of independent electrons on a finer mesh, with the empty bands raised by HSE06's shift. Tauc's line is fitted where α is 100,000 to 400,000 per cm. The index is at 1550 nm, from that spectrum alone. The index leaves out the defects' absorption, below the Tauc gap or under 0.25 eV in r²SCAN. A nearly gapless cell's index can be a fifth from the others'.", "check_against_measurements": {"summary": "Against measurements on chalcogenide films and glasses, this method's mean error, and its root-mean-square error in a change, were: density 3% low and 4% (32 cases, and 1 with no value); Young's modulus 14% low and 20% (32 cases); index 7% high and 11% (18 cases); dielectric constant κ 4% high and 24% (8 cases, and 2 with no value); Tauc gap 22% low and 29% (27 cases). Over amorphous materials of all sorts, they were 1% high and 2% for 50 bond lengths, and 1% high and 13% for 53 coordination numbers. Between like materials the Tauc gap did no better than predicting no change. There were too few cases to judge dielectric constant κ. No formation energy or thermal conductivity was compared.", "properties": {"density": {"bar": "met", "least_change_taken_as_resolved": "10%"}, "Young's modulus": {"bar": "missed, with an error in a change of 20%, against a bar of 13% and 44% for predicting no change", "least_change_taken_as_resolved": "22%"}, "refractive index": {"bar": "missed, with an error in a change of 11%, against a bar of 3.5% and 22% for predicting no change", "least_change_taken_as_resolved": "13%"}, "mean bond length": {"bar": "missed, with an error in a change of 2.7% among films, against a bar of 2% and 22% for predicting no change", "least_change_taken_as_resolved": "4%"}, "mean coordination number": {"bar": "missed, with an error in a change of 13% (15% among films), against a bar of 10% and 69% for predicting no change", "least_change_taken_as_resolved": "17%"}}, "failed": {"Tauc gap, between like materials": "an error in a change of 29%, against a bar of 9% and 24% for predicting no change"}}, "atoms_in_the_cell": {"Ge": 27, "Sb": 22, "Te": 51}, "density_g_per_cm3": 5.741, "youngs_modulus_gpa": 26.016, "mean_coordination": 2.94, "mean_bond_length_angstrom": 2.8, "formation_energy_ev_per_atom": 0.043, "bulk_modulus_gpa": 22.059, "shear_modulus_gpa": 9.98, "failures": [], "structure_from_the_learned_potential": {"cubic_cell_side_angstrom": 14.658, "positions_angstrom": {"Ge": [[6.79, 4.819, 5.597], [6.829, 12.667, 4.468], [11.058, 7.64, 12.48], [14.129, 4.655, 11.434], [0.967, 8.167, 7.214], [1.985, 12.398, 10.867], [11.986, 7.798, 9.126], [9.259, 7.782, 1.23], [7.577, 6.835, 8.502], [3.267, 11.991, 6.345], [13.488, 10.424, 11.803], [14.45, 5.834, 4.263], [3.441, 10.876, 14.519], [3.601, 13.034, 2.164], [13.938, 2.299, 7.751], [11.999, 4.202, 10.105], [11.853, 9.526, 4.243], [3.226, 7.792, 11.073], [13.956, 11.698, 7.978], [13.177, 11.495, 3.293], [1.949, 6.612, 8.931], [5.105, 9.788, 10.797], [6.144, 1.337, 6.568], [9.135, 13.613, 5.373], [8.098, 9.015, 4.423], [6.412, 4.361, 12.394], [7.475, 11.704, 8.316]], "Sb": [[6.06, 13.453, 12.239], [9.076, 1.662, 12.235], [13.396, 0.709, 4.148], [3.364, 5.407, 6.895], [10.199, 3.355, 6.808], [4.799, 9.308, 3.267], [13.965, 2.998, 0.709], [9.206, 12.255, 13.902], [4.402, 3.857, 9.102], [2.842, 1.908, 12.207], [0.3, 13.709, 14.608], [6.25, 1.891, 2.627], [9.275, 5.081, 4.563], [0.447, 6.92, 0.099], [11.086, 5.888, 1.767], [10.023, 1.594, 1.741], [0.195, 11.032, 1.16], [11.94, 13.31, 14.188], [4.742, 4.941, 14.45], [9.032, 4.498, 13.043], [12.757, 5.308, 13.979], [2.129, 0.092, 6.449]], "Te": [[13.276, 13.126, 11.523], [7.555, 9.246, 9.816], [12.553, 10.168, 14.352], [11.69, 0.902, 6.458], [13.197, 9.076, 6.985], [2.423, 10.157, 8.133], [14.098, 7.422, 10.793], [5.797, 10.949, 6.213], [2.937, 13.819, 13.061], [4.83, 3.845, 4.144], [3.767, 2.361, 0.213], [5.664, 7.078, 6.446], [8.732, 12.993, 11.202], [1.392, 0.195, 2.284], [1.76, 7.629, 4.788], [5.895, 10.709, 13.255], [7.772, 14.471, 0.263], [9.835, 10.038, 2.462], [13.131, 7.699, 2.668], [6.328, 1.979, 11.225], [14.319, 12.635, 5.41], [11.014, 9.8, 10.794], [4.718, 12.301, 9.865], [1.247, 4.999, 2.077], [10.784, 1.892, 9.921], [5.658, 6.173, 10.602], [9.996, 5.89, 10.584], [4.066, 0.952, 8.319], [8.009, 14.462, 7.725], [12.178, 3.164, 3.125], [9.645, 7.458, 6.07], [6.358, 11.411, 2.156], [0.741, 2.627, 5.492], [7.168, 7.127, 2.663], [8.267, 3.839, 1.214], [1.848, 10.082, 12.471], [9.788, 11.099, 6.781], [4.841, 14.448, 4.273], [2.363, 5.621, 12.877], [11.647, 1.581, 13.933], [12.477, 4.893, 7.555], [8.436, 1.658, 4.402], [1.135, 4.069, 9.313], [0.053, 1.936, 12.488], [11.402, 12.48, 8.631], [0.484, 14.424, 8.698], [2.565, 11.133, 3.842], [3.652, 8.419, 0.88], [8.536, 8.111, 13.445], [7.086, 3.593, 7.96], [11.402, 13.408, 2.713]]}}, "structure_relaxed_by_dft": {"cubic_cell_side_angstrom": 14.773, "positions_angstrom": {"Ge": [[6.951, 4.817, 5.689], [6.905, 12.747, 4.411], [10.92, 7.689, 12.645], [14.169, 4.592, 11.592], [1.063, 8.384, 7.373], [1.69, 12.337, 10.808], [12.019, 7.89, 9.257], [9.323, 7.892, 1.256], [7.601, 6.824, 8.749], [3.331, 12.184, 6.222], [13.138, 10.26, 11.953], [14.559, 5.856, 4.421], [3.407, 10.812, 14.637], [3.834, 13.114, 2.087], [14.031, 2.315, 7.798], [12.017, 4.191, 10.19], [11.944, 9.665, 4.388], [3.359, 7.988, 11.364], [14.023, 11.914, 7.997], [13.373, 11.581, 3.286], [2.229, 6.973, 9.117], [5.076, 9.915, 10.704], [6.238, 1.384, 6.542], [9.23, 13.626, 5.33], [8.237, 9.054, 4.582], [6.53, 4.33, 12.534], [7.433, 11.888, 8.344]], "Sb": [[6.057, 13.405, 12.382], [9.246, 1.712, 12.35], [13.831, 0.964, 4.05], [3.461, 5.553, 7.123], [10.349, 3.317, 6.675], [4.805, 9.28, 3.276], [14.126, 3.095, 0.742], [9.124, 12.342, 14.306], [4.476, 3.82, 9.223], [2.592, 1.746, 11.93], [0.266, 13.901, 0.116], [6.203, 2.071, 2.603], [9.444, 5.131, 4.464], [0.592, 6.956, 0.23], [11.255, 6.06, 1.806], [9.972, 1.6, 1.762], [0.316, 11.14, 1.104], [11.869, 13.364, 14.465], [4.639, 4.773, 14.508], [9.159, 4.546, 13.214], [12.913, 5.415, 14.164], [2.241, 0.133, 6.473]], "Te": [[13.688, 12.759, 11.426], [7.526, 9.323, 9.79], [12.658, 10.133, 14.56], [11.97, 0.997, 6.331], [13.349, 9.229, 7.167], [2.563, 10.402, 8.095], [14.126, 7.957, 11.063], [5.827, 11.08, 6.196], [2.55, 13.848, 12.988], [4.891, 3.949, 4.282], [3.711, 2.157, 14.562], [5.834, 7.084, 6.519], [8.739, 13.015, 11.54], [1.649, 0.199, 2.312], [1.769, 7.699, 4.946], [5.807, 10.634, 13.27], [7.811, 14.617, 0.566], [9.918, 10.121, 2.57], [13.269, 7.805, 2.825], [6.459, 1.95, 11.401], [14.472, 12.803, 5.37], [10.785, 9.811, 10.879], [4.819, 12.512, 9.94], [1.283, 5.019, 2.228], [10.827, 1.855, 9.994], [5.752, 6.132, 10.718], [9.995, 5.877, 10.694], [4.236, 0.881, 8.337], [8.135, 14.552, 7.644], [12.42, 3.311, 3.033], [9.965, 7.452, 5.963], [6.4, 11.373, 2.156], [0.849, 2.775, 5.6], [7.288, 7.191, 2.786], [8.27, 3.892, 1.27], [1.803, 10.093, 12.579], [9.826, 11.199, 6.851], [4.908, 14.531, 4.212], [2.244, 5.563, 13.053], [11.777, 1.549, 14.157], [12.482, 4.918, 7.629], [8.355, 1.609, 4.364], [1.111, 4.574, 9.408], [14.521, 1.941, 12.141], [11.478, 12.573, 8.694], [0.608, 14.652, 8.745], [2.628, 11.233, 3.718], [3.771, 8.32, 0.845], [8.433, 8.187, 13.612], [7.12, 3.559, 8.073], [11.663, 13.581, 2.573]]}}, "run_times": ["melt and quench on a learned NEP in LAMMPS, and an anneal on PET-MAD-S 1.6, 6 runs (100 atoms): 1,056 to 1,284 s each on 4 vCPUs (AMD EPYC).", "r²SCAN+rVV10 relaxation in VASP, 6 runs (100 atoms): 553 to 2,122 s each on 16 vCPUs (AMD EPYC, Intel Xeon).", "r²SCAN response to a field in VASP (100 atoms): 2,384 s on 16 vCPUs (AMD EPYC).", "r²SCAN+rVV10 force constants in VASP (100 atoms): 596 s on 16 vCPUs (AMD EPYC).", "r²SCAN+rVV10 elastic constants in VASP, 5 runs (100 atoms): 932 to 1,455 s each on 16 vCPUs (AMD EPYC, Intel Xeon).", "HSE06 levels in VASP, 4 runs (100 atoms): 183 to 254 s each on 16 vCPUs (AMD EPYC).", "r²SCAN optical spectrum in VASP, 4 runs (100 atoms): 362 to 651 s each on 16 vCPUs (AMD EPYC, Intel Xeon).", "r²SCAN response to a field in VASP, with no result, 3 runs: 64 to 7,663 s each on 16 vCPUs (AMD EPYC, Intel Xeon).", "r²SCAN+rVV10 elastic constants in VASP, with no result: 334 s on 16 vCPUs (Intel Xeon)."]}